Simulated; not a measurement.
{"formula": "C36H16F10O2", "space_group": "P-1", "property": "electric field gradients and quadrupole couplings", "method": {"name": "r²SCAN+rVV10", "program": "dft", "known_error": "In our tests on 74 crystals, 83 quadrupole couplings of various elements lay typically 10% from the measured ones, and within 25% four times in five, though small ones can be far off."}, "notes": ["The gradients are for atoms at rest. Vzz is the tensor's principal value of largest size. A coupling is the size of eQVzz/h, for the isotope's tabulated quadrupole moment Q (Stone, IAEA, INDC(NDS)-0833, 2021). A site's number counts its element's sites in the structure's order.", "Our tests had no ²H. Where water or a CH₃, NH₃ or NH₄ group turns, a measured coupling is an average, and can be far smaller."], "caution": "Some of these results are doubtful; see the notes after them.", "values": {"sites": {"C1": {"Vzz_1e21_V_per_m2": 2.94, "asymmetry": 0.4}, "C2": {"Vzz_1e21_V_per_m2": 3.27, "asymmetry": 0.14}, "C3": {"Vzz_1e21_V_per_m2": 1.97, "asymmetry": 0.9}, "C4": {"Vzz_1e21_V_per_m2": 2.69, "asymmetry": 0.09}, "C5": {"Vzz_1e21_V_per_m2": 3.74, "asymmetry": 0.16}, "C6": {"Vzz_1e21_V_per_m2": 2.88, "asymmetry": 0.16}, "C7": {"Vzz_1e21_V_per_m2": -4.9, "asymmetry": 0.71}, "C8": {"Vzz_1e21_V_per_m2": 2.72, "asymmetry": 0.11}, "C9": {"Vzz_1e21_V_per_m2": 1.96, "asymmetry": 0.72}, "C10": {"Vzz_1e21_V_per_m2": 2.71, "asymmetry": 0.29}, "C11": {"Vzz_1e21_V_per_m2": 3.28, "asymmetry": 0.28}, "C12": {"Vzz_1e21_V_per_m2": 3.16, "asymmetry": 0.13}, "C13": {"Vzz_1e21_V_per_m2": 2.19, "asymmetry": 0.69}, "C14": {"Vzz_1e21_V_per_m2": 3.21, "asymmetry": 0.08}, "C15": {"Vzz_1e21_V_per_m2": 2.82, "asymmetry": 0.08}, "C16": {"Vzz_1e21_V_per_m2": 3.99, "asymmetry": 0.38}, "C17": {"Vzz_1e21_V_per_m2": 2.43, "asymmetry": 0.36}, "C18": {"Vzz_1e21_V_per_m2": -4.26, "asymmetry": 0.09}, "H1": {"Vzz_1e21_V_per_m2": 2.91, "asymmetry": 0.06, "isotope": "2H", "quadrupole_coupling_size_MHz": 0.201, "highest_NQR_line_MHz": 0.154}, "H2": {"Vzz_1e21_V_per_m2": 2.9, "asymmetry": 0.08, "isotope": "2H", "quadrupole_coupling_size_MHz": 0.201, "highest_NQR_line_MHz": 0.154}, "H3": {"Vzz_1e21_V_per_m2": 2.9, "asymmetry": 0.07, "isotope": "2H", "quadrupole_coupling_size_MHz": 0.2, "highest_NQR_line_MHz": 0.154}, "H4": {"Vzz_1e21_V_per_m2": 2.81, "asymmetry": 0.04, "isotope": "2H", "quadrupole_coupling_size_MHz": 0.194, "highest_NQR_line_MHz": 0.147}, "H5": {"Vzz_1e21_V_per_m2": 2.91, "asymmetry": 0.09, "isotope": "2H", "quadrupole_coupling_size_MHz": 0.201, "highest_NQR_line_MHz": 0.155}, "H6": {"Vzz_1e21_V_per_m2": 2.89, "asymmetry": 0.07, "isotope": "2H", "quadrupole_coupling_size_MHz": 0.199, "highest_NQR_line_MHz": 0.153}, "H7": {"Vzz_1e21_V_per_m2": 2.93, "asymmetry": 0.06, "isotope": "2H", "quadrupole_coupling_size_MHz": 0.203, "highest_NQR_line_MHz": 0.155}, "H8": {"Vzz_1e21_V_per_m2": 2.9, "asymmetry": 0.07, "isotope": "2H", "quadrupole_coupling_size_MHz": 0.201, "highest_NQR_line_MHz": 0.154}, "O": {"Vzz_1e21_V_per_m2": -18.3, "asymmetry": 0.33, "Vzz_axis": "at 89° to its shortest bond (to C)", "isotope": "17O", "quadrupole_coupling_size_MHz": 11.4, "highest_NQR_line_MHz": 3.34}, "F1": {"Vzz_1e21_V_per_m2": 27.6, "asymmetry": 0.07}, "F2": {"Vzz_1e21_V_per_m2": 27.3, "asymmetry": 0.04}, "F3": {"Vzz_1e21_V_per_m2": 27.6, "asymmetry": 0.08}, "F4": {"Vzz_1e21_V_per_m2": 26.9, "asymmetry": 0.04}, "F5": {"Vzz_1e21_V_per_m2": 26.9, "asymmetry": 0.03}}}, "structure": {"cell": {"a": 4.834, "b": 9.388, "c": 14.427, "alpha": 99.19, "beta": 98.59, "gamma": 97.25}, "sites": [["C", "2i", 0.0236, 0.3549, 0.3646], ["C", "2i", 0.0265, 0.1791, 0.786], ["C", "2i", 0.0591, 0.7704, 0.5989], ["C", "2i", 0.1288, 0.6231, 0.7199], ["C", "2i", 0.132, 0.0186, 0.8966], ["C", "2i", 0.1101, 0.0769, 0.1465], ["C", "2i", 0.1428, 0.2296, 0.4915], ["C", "2i", 0.2152, 0.9174, 0.257], ["C", "2i", 0.2057, 0.1485, 0.8637], ["C", "2i", 0.2722, 0.4417, 0.4281], ["C", "2i", 0.2909, 0.0482, 0.2249], ["C", "2i", 0.2907, 0.8716, 0.6429], ["C", "2i", 0.3473, 0.3695, 0.5039], ["C", "2i", 0.3642, 0.7244, 0.7646], ["C", "2i", 0.4269, 0.5752, 0.4233], ["C", "2i", 0.4686, 0.2431, 0.9123], ["C", "2i", 0.4532, 0.8486, 0.7274], ["C", "2i", 0.4509, 0.6099, 0.1212], ["H", "2i", 0.0659, 0.5297, 0.7517], ["H", "2i", 0.0748, 0.2776, 0.7579], ["H", "2i", 0.1538, 0.1766, 0.119], ["H", "2i", 0.2691, 0.9919, 0.9557], ["H", "2i", 0.3458, 0.8899, 0.3173], ["H", "2i", 0.346, 0.9656, 0.6111], ["H", "2i", 0.3714, 0.6334, 0.3661], ["H", "2i", 0.4769, 0.7071, 0.8315], ["O", "2i", 0.3737, 0.782, 0.0205], ["F", "2i", -0.0097, 0.7751, 0.4308], ["F", "2i", 0.1937, 0.5444, 0.0793], ["F", "2i", 0.2774, 0.1086, 0.486], ["F", "2i", 0.3643, 0.4812, 0.9001], ["F", "2i", 0.4571, 0.626, 0.2165]], "relaxed_in": "r²SCAN+rVV10", "starting_structure": "a measured one from the Crystallography Open Database"}, "ground_state": {"method": "r²SCAN+rVV10", "program": "dft", "energy_above_hull_meV_per_atom": 266, "magnetic_order": "none"}, "notes_on_the_results": {"notes": ["By Löwdin's projections, O's p orbital along the axis of Vzz holds 1.84 electrons, and the two across it 1.42 each on average. These counts move charge from anions to cations, so they compare only between sites with like neighbours, and to about 0.03 electron. In our tests such counts followed large changes of a gradient, but not always those of about 10%.", "Where the asymmetry is near 1, Vzz's sign and axis say little.", "The remaining notes are on the crystal's structure and ground state.", "Its volume ends 7% smaller than in the measured structure from which it began. The calculation leaves out thermal and zero-point expansion.", "In our tests on crystals of molecules, so narrow a gap in r²SCAN+rVV10 was typically 25 to 40% narrower than HSE06's, which may itself be too narrow."]}, "run_times": {"this_property": ["r²SCAN+rVV10 single point with electric field gradients (64 atoms, 72 k-points): 55 s on 16 vCPUs (Intel Xeon).", "r²SCAN+rVV10 single point (64 atoms, 72 k-points): 63 s on 16 vCPUs (Intel Xeon).", "Together these used 31 vCPU-minutes."]}}